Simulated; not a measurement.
{"formula": "In2O(PO4)", "space_group": "P-1", "property": "electronic permittivity and Born charges", "method": {"name": "HSE06 perturbation theory, with the ions held, on the structure from r²SCAN", "program": "dft", "known_error": "In our tests of HSE06 on 19 crystals without moments, the electronic permittivity was typically 2% from the measured one, and at worst 35% too low."}, "notes": ["Those differ slightly, which adds to the error of any difference between the runs, and can by itself fail a check.", "The indices and the reflectance, at normal incidence, hold well below the gap and above the vibrations, and the polarisability is by Clausius and Mossotti's relation. A single permittivity is a mean over directions, and the single index and the reflectance follow from the mean electronic permittivity. The principal indices are listed lowest first, and the birefringence is their spread.", "Tensors have x along a and y in the plane of a and b, and a Born tensor is that of the atom at its site's listed position, with a row for each direction of the field. An element's sites are numbered in the structure's order.", "The structure's stability wasn't tested in HSE06.", "The remaining notes are on the crystal's structure and ground state.", "The gap in r²SCAN is typically 20 to 30% too narrow, by our tests."], "caution": "Some of these results are doubtful; see the notes after them.", "values": {"electronic_permittivity": 3.8, "refractive_index": 1.95, "principal_refractive_indices": [1.863, 1.904, 2.073], "birefringence": 0.21, "reflectance_below_the_gap": 0.104, "electronic_polarisability_Å3_per_formula_unit": 11.6, "electronic_permittivity_tensor": [[3.65, -0.13, 0.01], [-0.13, 4.27, -0.05], [0.01, -0.05, 3.48]], "born_charges_e": [{"site": "In1", "mean": 3.06, "tensor": [[3.0, 0.02, -0.01], [-0.12, 3.4, -0.14], [0.01, -0.05, 2.78]]}, {"site": "In2", "mean": 3.53, "tensor": [[3.63, -0.1, -0.17], [-0.1, 3.57, 0.13], [0.01, 0.16, 3.4]]}, {"site": "P", "mean": 3.65, "tensor": [[3.64, 0.29, 0.46], [0.2, 3.35, -0.02], [-0.14, -0.18, 3.96]]}, {"site": "O1", "mean": -2.01, "tensor": [[-1.9, -0.07, -0.74], [-0.08, -1.38, 0.5], [-0.7, 0.37, -2.74]]}, {"site": "O2", "mean": -2.07, "tensor": [[-1.85, -0.28, 0.64], [-0.08, -2.5, 0.31], [0.65, 0.62, -1.86]]}, {"site": "O3", "mean": -2.32, "tensor": [[-2.35, -0.09, -0.08], [-0.34, -2.83, -0.16], [-0.12, -0.17, -1.8]]}, {"site": "O4", "mean": -1.82, "tensor": [[-2.38, 0.3, 0.34], [0.29, -1.23, -0.15], [0.6, -0.08, -1.84]]}, {"site": "O5", "mean": -2.02, "tensor": [[-1.79, -0.07, -0.44], [0.23, -2.38, -0.47], [-0.31, -0.68, -1.91]]}]}, "structure": {"cell": {"a": 5.259, "b": 6.368, "c": 6.832, "alpha": 107.64, "beta": 109.26, "gamma": 95.76}, "sites": [["In", "2i", 0.0693, 0.2878, 0.0127], ["In", "2i", 0.3332, 0.8689, 0.7297], ["P", "2i", 0.334, 0.3195, 0.6042], ["O", "2i", 0.1014, 0.3064, 0.3896], ["O", "2i", 0.2085, 0.1752, 0.7112], ["O", "2i", 0.2559, 0.9865, 0.0359], ["O", "2i", 0.4216, 0.7674, 0.4375], ["O", "2i", 0.4434, 0.5639, 0.7749]], "relaxed_in": "r²SCAN", "starting_structure": "a measured one from the Crystallography Open Database"}, "ground_state": {"method": "r²SCAN", "program": "dft", "energy_above_hull_meV_per_atom": 0, "magnetic_order": "none"}, "notes_on_the_results": {"notes": ["The field's k-mesh was a little too coarse. So HSE06's response is corrected by two thirds of the change that r²SCAN shows from that mesh to a converged one, since HSE06's electronic permittivity changed by about that share in our tests. Uncorrected, the mean electronic permittivity is 3.79."]}, "run_times": {"this_property": ["HSE06 single point (16 atoms, 36 k-points): 13 s on 16 vCPUs (AMD EPYC).", "HSE06 DFPT permittivity and Born charges with their ground state (16 atoms, 36 k-points): 11 min on 16 vCPUs (AMD EPYC).", "r²SCAN DFPT permittivity and Born charges with their ground state (16 atoms, 36 k-points): 50 s on 16 vCPUs (AMD EPYC).", "r²SCAN DFPT permittivity and Born charges with their ground state (16 atoms, 80 k-points, 80-point k-mesh for the density and further k-points of its own for the field's response): 23 s on 16 vCPUs (AMD EPYC).", "Together these used 3.3 vCPU-hours."]}}